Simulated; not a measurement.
{"material": "GaTe on Bi₂Te₃", "family": "stacked monolayers of unlike semiconductors", "design": {"first": "Bi2Te3", "second": "GaTe"}, "what": "The band offsets of one monolayer on another. The barrier for an electron is the second sheet's conduction edge less the first's, and for a hole the first's valence edge less the second's. Where a sheet's two faces are of different elements, the one named last faces the other sheet. A polar sheet's free structure may be given either way up. No sheet's stability was tested. Structures are Cartesian, in Å.", "method": "The programs are VASP 6.6.1 (our patched build r9) and our DFT code, both without spin polarisation. Each free sheet is relaxed in r²SCAN+rVV10 in VASP, within its structure type, after a rough relaxation in PBEsol. Its band edges against the vacuum are from HSE06 in VASP, plus a shift by spin–orbit coupling. Its r²SCAN edges, which are given for comparison, are also VASP's, without the coupling. For Bi₂Te₃, the spin–orbit shift is the difference between HSE06's bands with and without the coupling, in our DFT code. That sheet's bands are then interpolated onto a finer k-mesh, with the help of r²SCAN's bands with the coupling, also from our DFT code. For GaTe, the spin–orbit shift is from r²SCAN in VASP. A slightly strained common cell gives the spacing, the binding and the dipole that joining makes, which is added to the offsets. The stack is relaxed in r²SCAN+rVV10 in VASP, with no dipole correction, and then in our DFT code, with a dipole correction, to forces of 0.03 eV/Å. Its binding and dipole are from single points in r²SCAN+rVV10 in our DFT code, with a dipole correction and without spin–orbit coupling. The common cell stands for a twisted or incommensurate stack, on which the spacing and binding depend. The sheets' mixing of states and screening of each other are left out, as are excitons, and an alloy is one ordered cell. The check against measurements used only VASP, with spin–orbit shifts from r²SCAN, so the steps in our DFT code are untested against measurement.", "check_against_measurements": {"summary": "No barrier for electrons was scored against a measurement in this family. Five between dichalcogenides of Mo, W or Pt were missed by 0.07 eV on average (Baranowski 2017, Li 2021, Catanzaro 2023, Zhao 2024, Zhang 2025). The one that was found for another sheet, from MoS₂ into BN, is converted from two measurements for holes that disagree (Xing 2020, Huberich 2026), and the calculation is 1.3 eV under their mean. The barrier for holes failed its check, mostly through doubtful measurements that it missed by up to 2.8 eV, as from WSe₂ into SnS₂ (Zribi 2019). It was 0.4 to 0.5 eV too small into BN from three dichalcogenides (Ulstrup 2019, Sushko 2020, Magorrian 2022), and 0.4 too large from MoSe₂ into PbI₂ (Xiao 2020). From WS₂ into GaS it is 0.97 eV, against 0.58 for stoichiometric GaS and 0.92 for a sulphur-poor film (Lu 2021). The least change below is a guess from those misses. No binding energy was checked.", "properties": {"barrier for electrons": {"bar": "unchecked", "least_change_taken_as_resolved": "0.6 eV"}}, "failed": {"barrier for holes": "an error in a change of 1.12 eV, against a bar of 0.35 and 1.07 for predicting no change, mostly through three doubtful measurements among nine"}}, "caution": "Some of these results are doubtful; see the notes after them.", "first": {"name": "Bi2Te3", "formula": "Bi2Te3", "structure_type": "five planes, like Bi₂Te₃", "edges_against_the_facing_vacuum_eV": {"r2SCAN": {"valence": -5.629, "conduction": -4.309}, "HSE06": {"valence": -5.79, "conduction": -4.307}, "HSE06_with_spin_orbit_shift": {"valence": -5.586, "conduction": -5.146}}, "edges_in_this_cell's_zone": ["0.28 Å⁻¹ from Γ", "Γ"], "gap_eV": 0.439, "least_direct_gap_eV": 0.609, "vacuum_rise_from_far_to_facing_side_eV": -0.0, "before_relaxing": {"symbols": ["Te", "Bi", "Te", "Bi", "Te"], "cell": [[4.5, 0.0, 0.0], [-2.25, 3.897114, 0.0], [0.0, 0.0, 20.0]], "positions": [[0.0, 0.0, 7.0], [0.0, 2.598076, 8.5], [2.25, 1.299038, 10.0], [0.0, 0.0, 11.5], [0.0, 2.598076, 13.0]]}, "relaxed": {"symbols": ["Te", "Bi", "Te", "Bi", "Te"], "cell": [[4.37051, 0.0, 0.0], [-2.185255, 3.784972, 0.0], [0.0, 0.0, 21.554565]], "positions": [[0.0, 0.0, 7.0], [-0.0, 2.523315, 8.7212], [2.185255, 1.261657, 10.777283], [-0.0, 0.0, 12.833365], [0.0, 2.523315, 14.554565]]}}, "second": {"name": "GaTe", "formula": "GaTe", "structure_type": "like GaSe, with pairs of bonded cations", "edges_against_the_facing_vacuum_eV": {"r2SCAN": {"valence": -5.518, "conduction": -3.681}, "HSE06": {"valence": -5.756, "conduction": -3.521}, "HSE06_with_spin_orbit_shift": {"valence": -5.625, "conduction": -3.519}}, "edges_in_this_cell's_zone": ["0.13 Å⁻¹ from Γ", "M"], "gap_eV": 2.105, "least_direct_gap_eV": 2.52, "vacuum_rise_from_far_to_facing_side_eV": -0.0, "before_relaxing": {"symbols": ["Te", "Ga", "Ga", "Te"], "cell": [[4.004, 0.0, 0.0], [-2.002, 3.467566, 0.0], [0.0, 0.0, 18.819911]], "positions": [[0.0, 2.31171, 7.0], [0.0, 0.0, 8.189956], [0.0, 0.0, 10.629956], [0.0, 2.31171, 11.819911]]}, "relaxed": {"symbols": ["Te", "Ga", "Ga", "Te"], "cell": [[4.06497, 0.0, 0.0], [-2.032485, 3.520367, 0.0], [0.0, 0.0, 18.949462]], "positions": [[-0.0, 2.346911, 7.0], [-0.0, 0.0, 8.26209], [-0.0, 0.0, 10.687373], [-0.0, 2.346911, 11.949462]]}}, "alignment": "type I, with both carriers lowest in Bi₂Te₃", "barriers_from_first_into_second_eV": {"electron": 1.561, "hole": 0.105}, "stack": {"principal_strains": [[-0.0158, -0.0158], [0.0166, 0.0166]], "spacing_A": 3.689, "rigid_binding_meV_per_A2": 12.6, "rise_of_second_sheet_by_the_dipole_eV": -0.066, "before_relaxing": {"symbols": ["Te", "Bi", "Te", "Bi", "Te", "Te", "Bi", "Te", "Bi", "Te", "Te", "Bi", "Te", "Bi", "Te", "Te", "Bi", "Te", "Bi", "Te", "Te", "Bi", "Te", "Bi", "Te", "Te", "Bi", "Te", "Bi", "Te", "Te", "Bi", "Te", "Bi", "Te", "Te", "Bi", "Te", "Bi", "Te", "Te", "Bi", "Te", "Bi", "Te", "Te", "Bi", "Te", "Bi", "Te", "Te", "Bi", "Te", "Bi", "Te", "Te", "Bi", "Te", "Bi", "Te", "Te", "Ga", "Ga", "Te", "Te", "Ga", "Ga", "Te", "Te", "Ga", "Ga", "Te", "Te", "Ga", "Ga", "Te", "Te", "Ga", "Ga", "Te", "Te", "Ga", "Ga", "Te", "Te", "Ga", "Ga", "Te", "Te", "Ga", "Ga", "Te", "Te", "Ga", "Ga", "Te", "Te", "Ga", "Ga", "Te", "Te", "Ga", "Ga", "Te", "Te", "Ga", "Ga", "Te", "Te", "Ga", "Ga", "Te"], "cell": [[14.900133, 0.0, 0.0], [-7.450067, 12.903895, 0.0], [0.0, 0.0, 30.086027]], "positions": [[-3.725034, 10.753246, 7.0], [-1.241678, 10.753246, 8.7212], [-2.483356, 8.602597, 10.777283], [-3.725034, 10.753246, 12.833365], [-1.241678, 10.753246, 14.554565], [-3.725034, 6.451948, 7.0], [-1.241678, 6.451948, 8.7212], [-2.483356, 4.301298, 10.777283], [-3.725034, 6.451948, 12.833365], [-1.241678, 6.451948, 14.554565], [-0.0, 8.602597, 7.0], [2.483356, 8.602597, 8.7212], [1.241677, 6.451948, 10.777283], [-0.0, 8.602597, 12.833365], [2.483356, 8.602597, 14.554565], [3.725033, 10.753246, 7.0], [6.208389, 10.753246, 8.7212], [4.96671, 8.602597, 10.777283], [3.725033, 10.753246, 12.833365], [6.208389, 10.753246, 14.554565], [-0.0, 4.301298, 7.0], [2.483356, 4.301298, 8.7212], [1.241677, 2.150649, 10.777283], [-0.0, 4.301298, 12.833365], [2.483356, 4.301298, 14.554565], [3.725033, 6.451948, 7.0], [6.208389, 6.451948, 8.7212], [4.966711, 4.301298, 10.777283], [3.725033, 6.451948, 12.833365], [6.208389, 6.451948, 14.554565], [7.450066, 8.602597, 7.0], [-4.966711, 8.602597, 8.7212], [8.691744, 6.451948, 10.777283], [7.450066, 8.602597, 12.833365], [-4.966711, 8.602597, 14.554565], [0.0, 0.0, 7.0], [2.483356, 0.0, 8.7212], [-6.20839, 10.753246, 10.777283], [0.0, 0.0, 12.833365], [2.483356, 0.0, 14.554565], [3.725033, 2.150649, 7.0], [6.208389, 2.150649, 8.7212], [4.966711, 0.0, 10.777283], [3.725033, 2.150649, 12.833365], [6.208389, 2.150649, 14.554565], [7.450066, 4.301298, 7.0], [9.933422, 4.301298, 8.7212], [8.691744, 2.150649, 10.777283], [7.450066, 4.301298, 12.833365], [9.933422, 4.301298, 14.554565], [7.450067, 0.0, 7.0], [9.933423, 0.0, 8.7212], [1.241677, 10.753246, 10.777283], [7.450067, 0.0, 12.833365], [9.933423, 0.0, 14.554565], [11.1751, 2.150649, 7.0], [-1.241678, 2.150649, 8.7212], [12.416777, 0.0, 10.777283], [11.1751, 2.150649, 12.833365], [-1.241678, 2.150649, 14.554565], [10.625477, 1.493477, 23.086027], [12.344723, 3.147822, 21.823937], [12.344723, 3.147822, 19.398654], [10.625477, 1.493477, 18.136565], [7.760067, 4.471299, 23.086027], [9.479313, 6.125644, 21.823937], [9.479313, 6.125644, 19.398654], [7.760067, 4.471299, 18.136565], [6.613903, 0.500869, 23.086027], [8.333149, 2.155215, 21.823937], [8.333149, 2.155215, 19.398654], [6.613903, 0.500869, 18.136565], [4.894656, 7.449121, 23.086027], [6.613902, 9.103466, 21.823937], [6.613902, 9.103466, 19.398654], [4.894656, 7.449121, 18.136565], [3.748492, 3.478691, 23.086027], [5.467738, 5.133037, 21.823937], [5.467738, 5.133037, 19.398654], [3.748492, 3.478691, 18.136565], [-4.847739, 12.412157, 23.086027], [4.321574, 1.162607, 21.823937], [4.321574, 1.162607, 19.398654], [-4.847739, 12.412157, 18.136565], [2.029246, 10.426943, 23.086027], [3.748492, 12.081288, 21.823937], [3.748492, 12.081288, 19.398654], [2.029246, 10.426943, 18.136565], [0.883082, 6.456513, 23.086027], [2.602328, 8.110859, 21.823937], [2.602328, 8.110859, 19.398654], [0.883082, 6.456513, 18.136565], [-0.263082, 2.486084, 23.086027], [1.456164, 4.140429, 21.823937], [1.456164, 4.140429, 19.398654], [-0.263082, 2.486084, 18.136565], [6.04082, 11.41955, 23.086027], [0.31, 0.17, 21.823937], [0.31, 0.17, 19.398654], [6.04082, 11.41955, 18.136565], [-1.982328, 9.434335, 23.086027], [-0.263082, 11.088681, 21.823937], [-0.263082, 11.088681, 19.398654], [-1.982328, 9.434335, 18.136565], [11.771641, 5.463906, 23.086027], [-1.409246, 7.118251, 21.823937], [-1.409246, 7.118251, 19.398654], [11.771641, 5.463906, 18.136565], [8.906231, 8.441728, 23.086027], [-4.274657, 10.096073, 21.823937], [-4.274657, 10.096073, 19.398654], [8.906231, 8.441728, 18.136565]]}, "relaxed": {"symbols": ["Te", "Bi", "Te", "Bi", "Te", "Te", "Bi", "Te", "Bi", "Te", "Te", "Bi", "Te", "Bi", "Te", "Te", "Bi", "Te", "Bi", "Te", "Te", "Bi", "Te", "Bi", "Te", "Te", "Bi", "Te", "Bi", "Te", "Te", "Bi", "Te", "Bi", "Te", "Te", "Bi", "Te", "Bi", "Te", "Te", "Bi", "Te", "Bi", "Te", "Te", "Bi", "Te", "Bi", "Te", "Te", "Bi", "Te", "Bi", "Te", "Te", "Bi", "Te", "Bi", "Te", "Te", "Ga", "Ga", "Te", "Te", "Ga", "Ga", "Te", "Te", "Ga", "Ga", "Te", "Te", "Ga", "Ga", "Te", "Te", "Ga", "Ga", "Te", "Te", "Ga", "Ga", "Te", "Te", "Ga", "Ga", "Te", "Te", "Ga", "Ga", "Te", "Te", "Ga", "Ga", "Te", "Te", "Ga", "Ga", "Te", "Te", "Ga", "Ga", "Te", "Te", "Ga", "Ga", "Te", "Te", "Ga", "Ga", "Te"], "cell": [[14.900133, 0.0, 0.0], [-7.450067, 12.903895, 0.0], [0.0, 0.0, 30.276451]], "positions": [[-3.722763, 10.761762, 7.014536], [-1.244726, 10.759741, 8.764499], [-2.474795, 8.600332, 10.859899], [-3.71291, 10.766493, 12.906863], [-1.236711, 10.788571, 14.690662], [11.189916, 6.45256, 7.010198], [-1.243541, 6.445162, 8.769283], [12.405514, 4.287947, 10.841851], [11.185688, 6.4452, 12.938846], [-1.250193, 6.455612, 14.707151], [-7.4e-05, 8.601842, 7.027057], [2.481624, 8.602787, 8.770827], [1.240074, 6.453298, 10.874881], [0.00212, 8.605339, 12.95537], [2.494034, 8.586692, 14.707817], [3.721628, 10.739005, 7.017202], [6.205902, 10.747618, 8.756746], [4.973591, 8.592393, 10.854548], [3.718037, 10.736097, 12.929507], [6.226129, 10.722727, 14.644545], [-0.005397, 4.300046, 7.019885], [2.485563, 4.308489, 8.764674], [1.230818, 2.160566, 10.84824], [-0.016636, 4.303157, 12.93666], [2.455114, 4.306649, 14.689855], [3.721924, 6.458978, 7.018958], [6.219114, 6.449901, 8.758708], [4.975132, 4.315278, 10.834818], [3.72741, 6.450755, 12.947986], [6.236922, 6.442387, 14.692045], [7.463427, 8.605743, 7.010041], [-4.958636, 8.594724, 8.757765], [8.709086, 6.43885, 10.826795], [7.46823, 8.58848, 12.908862], [-4.932848, 8.61599, 14.661966], [-0.005138, -0.00615, 7.01212], [2.483003, 0.007864, 8.754863], [8.699829, 10.74953, 10.84297], [-0.012274, -0.004197, 12.888495], [2.468514, 0.026467, 14.63564], [3.709055, 2.16412, 7.00925], [6.208355, 2.162508, 8.755104], [4.966392, 0.022939, 10.838542], [3.717905, 2.17404, 12.916766], [6.196643, 2.17703, 14.692763], [7.451013, 4.30772, 6.997844], [9.931371, 4.292657, 8.755322], [8.680828, 2.15258, 10.816908], [7.456645, 4.302758, 12.942833], [9.933772, 4.290304, 14.701715], [7.438091, -0.002005, 7.006715], [9.919008, 0.0004, 8.758921], [1.231482, 10.756185, 10.85976], [7.444047, 0.011545, 12.939162], [9.922477, -0.019664, 14.69094], [11.171884, 2.134271, 7.003088], [13.646618, 2.145847, 8.757734], [12.395771, -0.012127, 10.839946], [11.155375, 2.137852, 12.930597], [13.619759, 2.124702, 14.663365], [10.624029, 1.511266, 23.250022], [12.354142, 3.156755, 22.022836], [12.358023, 3.161051, 19.590461], [10.642165, 1.514225, 18.35111], [7.756603, 4.465734, 23.240319], [9.476982, 6.117378, 22.014182], [9.473682, 6.110215, 19.580393], [7.75353, 4.47047, 18.328558], [6.633217, 0.493689, 23.252325], [8.334347, 2.154854, 22.006354], [8.333916, 2.157331, 19.57045], [6.619256, 0.478453, 18.351221], [4.878338, 7.441325, 23.257683], [6.598247, 9.106163, 22.052047], [6.587014, 9.110093, 19.624871], [4.880448, 7.468766, 18.357719], [3.764654, 3.480734, 23.25666], [5.46954, 5.138791, 22.010461], [5.473773, 5.142054, 19.575848], [3.769465, 3.459704, 18.364576], [-4.831189, 12.405406, 23.277884], [4.336218, 1.157485, 22.041005], [4.346339, 1.153361, 19.611859], [-4.844676, 12.387641, 18.437339], [2.024936, 10.427661, 23.257799], [3.736168, 12.092759, 22.035329], [3.725846, 12.104547, 19.605155], [2.025938, 10.441839, 18.349365], [0.886718, 6.463106, 23.258017], [2.595346, 8.117964, 22.017715], [2.590976, 8.124161, 19.584419], [0.895383, 6.45496, 18.34105], [-0.255722, 2.510545, 23.268607], [1.475009, 4.151865, 22.032176], [1.489695, 4.156332, 19.601537], [-0.225773, 2.49138, 18.399567], [6.026335, 11.426467, 23.274973], [0.31631, 0.177921, 22.076389], [0.320373, 0.182904, 19.653507], [6.039933, 11.450156, 18.426815], [-1.970493, 9.418975, 23.263225], [-0.265197, 11.077441, 22.020406], [-0.269962, 11.072227, 19.587399], [-1.999303, 9.410882, 18.367878], [-3.130634, 5.46873, 23.249172], [-1.402225, 7.109065, 22.017223], [-1.400448, 7.099851, 19.583839], [-3.127075, 5.465271, 18.341123], [8.894041, 8.422604, 23.265867], [-4.27399, 10.076329, 22.059199], [-4.277161, 10.062273, 19.63324], [8.872637, 8.443958, 18.398181]]}}, "notes_on_the_results": {"warnings": ["One barrier is too near zero for this method to settle the type of alignment."]}, "run_times": ["HSE06 bands of a free sheet in our DFT code, on 12×12 k-points (5 atoms): 51 s on 16 vCPUs (AMD EPYC).", "HSE06 bands of a free sheet with spin–orbit coupling in our DFT code, on 12×12 k-points (5 atoms): 3,155 s on 16 vCPUs (Intel Xeon).", "r²SCAN bands of a free sheet with spin–orbit coupling in our DFT code, on 24×24 k-points (5 atoms): 75 s on 16 vCPUs (Intel Xeon).", "relaxation in r²SCAN+rVV10, in our DFT code (112 atoms): 101 s on 16 vCPUs (AMD EPYC).", "single point in r²SCAN+rVV10, in our DFT code, 3 runs (52 to 112 atoms): 40 to 119 s each on 16 vCPUs (AMD EPYC, Intel Xeon)."]}